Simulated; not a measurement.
{"formula": "Ca2YNbO6", "space_group": "P2_1/c", "property": "spin–orbit splittings at the band edges", "method": {"name": "r²SCAN with spin–orbit coupling", "program": "our DFT code", "known_error": "In our tests on 11 semiconductors with no atom heavier than tellurium, r²SCAN's split-off energies were typically 5% under the measured ones (in Carrier and Wei, arXiv:cond-mat/0403409), while its gaps are usually too narrow, and its spin splittings have had only one test against measurement (Sakano et al., arXiv:1205.3005)."}, "notes": ["The bands, and so the gap, were made self-consistent with spin–orbit coupling, with no atom moved.", "The crystal has an inversion, which with time reversal keeps every level twofold, so no band's spins are split.", "Coordinates of k are in the reciprocal axes of the conventional cell.", "The remaining notes are on the crystal's structure and ground state.", "In a wide-gap oxide of Ti, V, Nb, Ta, Mo or W, the gap in r²SCAN is typically 0 to 15% below the measured edge of absorption, by our tests."], "values": {"r²SCAN_gap_without_the_coupling_eV": 3.97, "r²SCAN_gap_with_the_coupling_eV": 3.96, "valence_top_at": "zone-boundary point k = (0.5, 0, 0)", "conduction_bottom_at": "Γ", "valence_spin_splitting_meV": 0, "valence_spin_splitting_coefficient_α_eV_Å": 0, "conduction_spin_splitting_meV": 0, "conduction_spin_splitting_coefficient_α_eV_Å": 0}, "structure": {"cell": {"a": 5.582, "b": 5.817, "c": 9.787, "beta": 124.66}, "sites": [["Ca", "4e", 0.2618, 0.0546, 0.7465], ["Y", "2a", 0, 0, 0], ["Nb", "2d", 0.5, 0, 0.5], ["O", "4e", 0.1531, 0.0489, 0.2666], ["O", "4e", 0.2655, 0.6835, 0.0548], ["O", "4e", 0.3877, 0.2148, 0.0663]], "relaxed_in": "r²SCAN", "starting_structure": "a calculated one from the Materials Project"}, "ground_state": {"method": "r²SCAN", "program": "our DFT code", "energy_above_hull_meV_per_atom": 10, "magnetic_order": "none"}, "notes_on_the_results": {"notes": ["Without the coupling, neither edge is a threefold level that lies clear of the other bands, so no split-off energy is given.", "The remaining notes are on the crystal's structure and ground state.", "An estimate puts this formula's other structure higher. It rests on a stored DFT result in VASP's r²SCAN, shifted by a fit to the scale of our DFT code's r²SCAN. Only the shift depends on a structure that a learned potential relaxed."]}, "run_times": {"this_property": ["Our DFT code, r²SCAN+SOC single point with band energies (20 atoms, 36 k-points, with a search for the band edges over many further k-points): 14 s on 16 vCPUs (AMD EPYC)."]}}